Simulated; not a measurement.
{"property": "XPS core-level shifts at a defect", "host": "SiGe, ordered as zinc blende (the real alloy is random)", "formula": "SiGe", "space_group": "F-43m", "defect": "an interstitial B", "symbol": "B_i(-1)", "charge": -1, "series": ["Core-level shifts of B in SiGe, ordered as zinc blende (the real alloy is random)", "Core-level shifts of the host's atoms around an interstitial guest in SiGe, ordered as zinc blende (the real alloy is random)"], "method": "Every value is calculated by DFT, and not measured, in the plane-wave PAW program VASP 6.6.1. The cell has 216 sites, on a lattice from r²SCAN in our DFT code, with one mean-value k-point, a cutoff of 410 eV, a finer grid for the density than usual and the PAW files B_GW, Ge_GW and Si_GW. The Ge that gets a hole has Ge_d_GW instead, whose d shell is in the valence, both with the hole and without, but not in the relaxation or the table of atoms. The start is the lowest state of this charge in an earlier search of many sites, shapes and spins, in r²SCAN and HSE06. Its relaxation is in the meta-GGA r²SCAN, as a closed shell. That state's bonds, charges and core levels are used to choose at most three atoms, within 5.5 Å of the defect. On that structure, r²SCAN, the screened hybrid HSE06 and the GGA PBEsol give each one's binding energy as the difference of two total energies (ΔSCF), without and with a whole core hole. Its electron leaves the cell, the valence electrons relax, and the atoms and the other core electrons are held. The hole has no spin, and there is no spin–orbit coupling. Such an energy holds a constant of the PAW file, so only its shift is given, from a reference in the same supercell. Our own code aligns each cell with the perfect one by its far atoms' core levels, and takes out the potential of a charged defect's images, as Kumagai and Oba's point charges (Phys. Rev. B 89, 195205) in the crystal's calculated static permittivity. Bader charges are from critic2, with the smooth valence density summed in the whole density's basins, so they can differ from all-electron ones. The warm-ups start from neutral atoms' density, which in a charged cell draws a harmless warning from VASP's mixer (BRMIX).", "definitions": "A positive shift is to a higher binding energy. It's that between two peaks of one sample, with one Fermi level, in the limit of few defects. A defect that moves the Fermi level also moves all the peaks together, which isn't counted. A charged defect's own potential is counted, with no screening by free carriers or by a nearby defect of the other sign. The initial-state part is from the Kohn–Sham core level in the ground state, and the screening part is the rest, which is negative where the electrons screen the hole better than at the reference. The final state is the one that an SCF with a closed shell reached, and there are no satellites, widths or intensities. Few atoms lie beside a dilute defect, so a shift doesn't show that its peak could be seen. A small v is a vacancy.", "lab_check": "This method missed its lab check, whose mark was a mean miss of 25%. On 36 shifts of a host's atom with one or two known bonds changed, r²SCAN's mean miss was 0.63 eV, or 56% of the measured shifts' mean size (59% in HSE06 and 52% in PBEsol). Of the 34 that were measured at 0.3 eV or more, it gave 33 the right sign and 1 almost no shift, but it gave the smaller shift of Si–H in silicon the wrong sign. All are lines of O, C, Si, Ge or As, so no metal's line was checked, and none was measured at a lone defect in a bulk crystal. They are of the same bond at a surface, at an interface or in a film, where its strain, screening and charge differ. Our shift was too large in 13 of the 14 where our defect was charged (mostly O–H), and too small in 15 of the 22 where it was neutral. On 6 shifts between two forms of a guest, mostly in heavily doped or implanted samples, r²SCAN's mean miss was 2.55 eV (89%), with every sign right. Most of that miss is from two shifts in SiO₂ between forms of opposite charge, which it made about 2.5 times too large.", "known_error": "In our tests in r²SCAN, a cell about twice as large moved 35 shifts at 16 charged defects by a mean 0.02 eV (1.5% of their mean size) and at most 0.08, and 12 shifts at 6 neutral ones by a mean 0.04 eV (6%) and at most 0.15, at a deep defect in silicon. A cutoff of 600 eV with harder PAW files for the light elements moved 20 shifts by a mean 0.01 eV (0.7%). Like atoms' core levels in the perfect cells differ by up to 0.04 eV, and mostly by under 0.01, so a shift of under 0.1 eV means little. Searching 47 defects again, with three times the random moves, found a state that was over 0.1 eV lower at 5 of their 154 stable charges (3%), all in oxides.", "notes": ["With one k-point, atoms that should be alike beside a deep defect in silicon can differ in their places and shifts, and the most shifted of them is the one given. This host's narrow gap probably gives it the same error.", "In our test on one pair of gas molecules, the frozen core of this PAW file for B made the B 1s shift 7% larger than all-electron ΔSCF's in PySCF.", "In our tests on a few gas molecules, the frozen core of this PAW file for Si made Si 2p shifts about 10% larger than all-electron ΔSCF's in PySCF with bonds to F or Cl, and about 20% with bonds to O."], "lines": [{"line": "B 1s", "atom": "B2", "which": "the defect's own B", "neighbours_in_r²SCAN": "3 Si at 2.01 to 2.06 Å and 1 Ge at 2.06 Å", "against": "the line of B_Ge(-1) in the same crystal", "shift_eV": {"r²SCAN": -0.61, "HSE06": -0.66, "PBEsol": -0.55}, "agreement_between_methods": "The three methods agree on the sign. They span 0.11 eV, or 18% of their mean size.", "parts_in_r²SCAN_eV": {"initial_state": -0.48, "screening": -0.13}, "alignment_and_images_included_in_r²SCAN_eV": 0.05, "reference_sites_in_r²SCAN": [{"neighbours": "4 Si at 2.08 to 2.09 Å"}]}, {"line": "Ge 2p", "atom": "Ge1", "which": "part of the defect itself, on no site of Ge's own or sharing one", "neighbours_in_r²SCAN": "1 B at 2.06 Å and 2 Si at 2.28 to 2.56 Å", "against": "the line of Ge in the perfect crystal", "note": "With the hole the lowest empty level lies only 0.10 eV in PBEsol above the highest filled one, at this k-point. So some charge may have fallen towards that hole, or another final state may lie close by, and this shift is less sure.", "shift_eV": {"r²SCAN": -0.61, "HSE06": -0.6, "PBEsol": -0.54}, "agreement_between_methods": "The three methods agree on the sign. They span 0.07 eV, or 12% of their mean size.", "parts_in_r²SCAN_eV": {"initial_state": -0.42, "screening": -0.19}, "alignment_and_images_included_in_r²SCAN_eV": -0.17, "reference_sites_in_r²SCAN": [{"neighbours": "4 Si at 2.40 Å", "Bader_charge_e": -0.35}]}, {"line": "Si 2p", "atom": "Si3", "which": "the Si whose bonds the defect changes most, or one of several such, which is on or near a site of its own, 2.0 Å from the nearest part of the defect", "neighbours_in_r²SCAN": "1 B at 2.01 Å and 3 Ge at 2.40 to 2.45 Å", "against": "the line of Si in the perfect crystal", "shift_eV": {"r²SCAN": -0.3, "HSE06": -0.3, "PBEsol": -0.29}, "agreement_between_methods": "The three methods agree on the sign. They span 0.01 eV, or 3% of their mean size.", "parts_in_r²SCAN_eV": {"initial_state": -0.34, "screening": 0.04}, "alignment_and_images_included_in_r²SCAN_eV": -0.16, "reference_sites_in_r²SCAN": [{"neighbours": "4 Ge at 2.40 Å", "Bader_charge_e": 0.35}]}], "structure_in_r²SCAN": {"shape": "One Ge lies between the sites, with 1 B at 2.06 Å, 2 Si at 2.28 to 2.56 Å and 1 Ge at 2.93 Å. One B lies 0.54 Å from a 4-fold site of Ge, with 3 Si at 2.01 to 2.06 Å and 1 Ge at 2.06 Å. Those two atoms are 2.06 Å apart.", "largest_force_eV_per_Å": 0.03, "triplet_above_the_closed_shell_at_this_structure_and_k_point_eV": 0.74, "references": {"B_Ge(-1)": "One B lies on a 4-fold site of Ge, with 4 Si at 2.08 to 2.09 Å."}, "primitive_cell_Å": ["2.7734 -2.7734 0.0000", "-2.7734 0.0000 -2.7734", "2.7734 2.7734 0.0000"], "supercell_matrix": [[3, 6, 3], [3, 0, 3], [3, 0, -3]], "nearest_image_Å": 16.6}, "run_times": ["r²SCAN relaxation in VASP, with core levels and a triplet's single point, 2 runs (216 to 217 atoms): 1,499 to 1,779 s each on 16 vCPUs (AMD EPYC).", "r²SCAN relaxation of the perfect cell in VASP, with core levels (216 atoms): 697 s on 16 vCPUs (AMD EPYC).", "r²SCAN single point in VASP, and its Bader charges in critic2, 3 runs (216 to 217 atoms): 841 to 1,163 s each on 16 vCPUs (AMD EPYC, Intel Xeon).", "r²SCAN single points without a core hole and with each, in VASP, from a semilocal warm-up, 5 runs (216 to 217 atoms): 695 to 1,783 s each on 16 vCPUs (AMD EPYC, Intel Xeon).", "HSE06 single point without a core hole, in VASP, from a semilocal warm-up, 5 runs (216 to 217 atoms): 1,631 to 3,013 s each on 16 vCPUs (AMD EPYC, Intel Xeon).", "HSE06 single point with a core hole, in VASP, from a semilocal warm-up, 6 runs (216 to 217 atoms): 1,347 to 1,911 s each on 16 vCPUs (AMD EPYC).", "PBEsol single points without a core hole and with each, in VASP, from a semilocal warm-up, 5 runs (216 to 217 atoms): 280 to 885 s each on 16 vCPUs (AMD EPYC, Intel Xeon).", "PBEsol single point without a core hole, in VASP, from a semilocal warm-up (216 atoms): 227 s on 16 vCPUs (Intel Xeon)."]}